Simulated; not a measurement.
{"material": "amorphous Ti₀.₈B₀.₂O₁.₃₈N₀.₃₅ on GaN", "family": "amorphous insulators on GaN and silicon carbide", "design": {"channel": "GaN", "host": "Ti", "guest": "B", "share": 0.2, "nitrogen": 0.2}, "what": "one cell of amorphous Ti₀.₈B₀.₂O₁.₃₈N₀.₃₅", "formula": "Ti32B8N14O55", "method": "Quenched from the melt with the learned potential PET-MAD, which also gave the vibrations, and relaxed with its cell in r²SCAN (our DFT code). The gap with vibrations is from one snapshot, so its difference from the gap at rest is noisy. A gap is at Γ. It passes over one filled level for every 20 anions, and up to as many empty ones that are spread over fewer than ten atoms. The optical permittivity is from r²SCAN in VASP.", "check_against_measurements": {"summary": "Barriers for holes were compared with 18 photoemission values from three groups, mostly of simple oxides on GaN. A change of insulator within one group's values was 0.63 eV off, against 1.03 eV for predicting no change, but among the metal oxides alone it was hardly better than predicting no change. Barriers for electrons failed the same check (1.6 eV off, no better than no change), and oxynitrides, the interface's own dipole and the other properties are unchecked.", "properties": {"barrier for holes": {"bar": "missed, with an error in a change of 0.63 eV, where 0.5 was allowed and predicting no change gives 1.03", "least_change_taken_as_resolved": "0.65 eV"}}, "failed": {"barrier for electrons": "an error in a change of 1.63 eV, against a bar of 0.50 and 1.60 for predicting no change"}}, "known_limit": "Against 12 measured cases on GaN and SiC, ten of this method's conduction edges were within about 0.8 eV, as often high as low. MgO's was about 3 eV too low, and that of an oxide of Al and Ti 1.5 eV too high. So a change in the barrier for electrons between insulators was no better than predicting none.", "caveats": ["By our own rule, a cell is partly crystallised if its cations' strongest Bragg peak is over half a perfect crystal's. Glassy ones have 0.15 to 0.4 of it, and some lie between.", "The hybrid's gaps of these glasses can miss those of real films by about 2 eV either way. Silica's is 9.9 eV against a measured 8.9 (Afanas'ev and Stesmans, 2000), and MgO's barriers on GaN are 2.3 eV for holes and 0.1 for electrons, against a measured 1.2 and 2.8 (Supardan and colleagues, 2019)."], "quench_ps": 14.7, "partly_crystallised": false, "gap_ev": {"r2scan": 2.577, "hse06": 3.576, "dielectric_dependent_pbe0": 3.979, "dielectric_dependent_pbe0_with_vibrations": 4.085}, "cations": {"B": {"anions_around": 2.75, "median_bond_angstrom": 1.385}, "Ti": {"anions_around": 5.344, "median_bond_angstrom": 1.934}}, "largest_force_left_ev_angstrom": 0.041, "structure_from_learned_potential": {"lattice_angstrom": [[11.272, 0.0, 0.0], [0.0, 11.272, 0.0], [0.0, 0.0, 11.272]], "sites_fractional": [["B", 0.4096, 0.2419, 0.5475], ["O", 0.2376, 0.0177, 0.1977], ["O", 0.366, 0.3546, 0.5449], ["Ti", 0.9404, 0.8114, 0.9287], ["Ti", 0.0529, 0.5397, 0.766], ["O", 0.4601, 0.9494, 0.1971], ["N", 0.609, 0.1532, 0.0989], ["Ti", 0.6155, 0.042, 0.9674], ["Ti", 0.2163, 0.6975, 0.0554], ["O", 0.1335, 0.2462, 0.2173], ["O", 0.1002, 0.0847, 0.4012], ["O", 0.7194, 0.9753, 0.2463], ["N", 0.7684, 0.3793, 0.2518], ["Ti", 0.8168, 0.4543, 0.5689], ["N", 0.5542, 0.729, 0.2838], ["Ti", 0.8703, 0.6886, 0.451], ["O", 0.5573, 0.9825, 0.4069], ["Ti", 0.7832, 0.2462, 0.3539], ["O", 0.8296, 0.2942, 0.5136], ["O", 0.9821, 0.6983, 0.7907], ["N", 0.2732, 0.6332, 0.5128], ["O", 0.458, 0.0586, 0.9044], ["N", 0.0202, 0.0747, 0.0614], ["Ti", 0.5984, 0.6063, 0.6036], ["Ti", 0.3157, 0.8775, 0.2378], ["O", 0.7483, 0.5317, 0.8717], ["Ti", 0.4167, 0.644, 0.8473], ["O", 0.7901, 0.8328, 0.4348], ["N", 0.604, 0.8914, 0.021], ["O", 0.4524, 0.2622, 0.9274], ["N", 0.0391, 0.9933, 0.5833], ["Ti", 0.0589, 0.1067, 0.7158], ["Ti", 0.8595, 0.0137, 0.1435], ["Ti", 0.7745, 0.9927, 0.7075], ["Ti", 0.0273, 0.8345, 0.6638], ["B", 0.3929, 0.1515, 0.9391], ["B", 0.0535, 0.3204, 0.2667], ["O", 0.8806, 0.8528, 0.082], ["O", 0.041, 0.4759, 0.9117], ["O", 0.4461, 0.8074, 0.812], ["O", 0.8474, 0.8542, 0.6875], ["B", 0.111, 0.9849, 0.4746], ["O", 0.6259, 0.4184, 0.0589], ["O", 0.2704, 0.6649, 0.9], ["Ti", 0.5785, 0.0613, 0.2405], ["B", 0.6636, 0.6728, 0.262], ["O", 0.8493, 0.0873, 0.4286], ["O", 0.8469, 0.5277, 0.0748], ["O", 0.6753, 0.0238, 0.5833], ["B", 0.1238, 0.4967, 0.1721], ["Ti", 0.6135, 0.8037, 0.8724], ["O", 0.9998, 0.7353, 0.541], ["Ti", 0.1626, 0.0482, 0.9444], ["O", 0.3865, 0.1526, 0.4632], ["N", 0.0339, 0.4402, 0.2277], ["Ti", 0.9783, 0.1741, 0.486], ["O", 0.4076, 0.4774, 0.9098], ["O", 0.484, 0.1925, 0.6341], ["O", 0.6872, 0.6812, 0.1405], ["O", 0.2114, 0.052, 0.7679], ["Ti", 0.7254, 0.9739, 0.4257], ["Ti", 0.0041, 0.7977, 0.1885], ["O", 0.9468, 0.6858, 0.2825], ["O", 0.6368, 0.1843, 0.3447], ["N", 0.8402, 0.2931, 0.9761], ["O", 0.6561, 0.9654, 0.8126], ["O", 0.638, 0.6883, 0.7423], ["Ti", 0.1002, 0.086, 0.2182], ["Ti", 0.3023, 0.9061, 0.7721], ["N", 0.1971, 0.8138, 0.6883], ["O", 0.0659, 0.1824, 0.8672], ["O", 0.0116, 0.93, 0.848], ["O", 0.2402, 0.9095, 0.9356], ["O", 0.3888, 0.9344, 0.6162], ["Ti", 0.5313, 0.7765, 0.1156], ["O", 0.9807, 0.9536, 0.2519], ["Ti", 0.7229, 0.2848, 0.1073], ["B", 0.429, 0.3716, 0.9223], ["O", 0.5242, 0.7041, 0.4968], ["Ti", 0.6763, 0.5629, 0.0188], ["N", 0.2112, 0.5525, 0.1212], ["Ti", 0.2821, 0.7901, 0.5328], ["O", 0.8814, 0.1094, 0.7599], ["O", 0.6497, 0.4552, 0.5783], ["N", 0.9017, 0.4888, 0.7173], ["O", 0.169, 0.795, 0.202], ["Ti", 0.8669, 0.5083, 0.2597], ["O", 0.383, 0.8103, 0.3815], ["O", 0.2826, 0.1524, 0.9831], ["Ti", 0.8831, 0.4477, 0.9332], ["O", 0.1813, 0.8939, 0.4405], ["O", 0.4402, 0.5724, 0.693], ["O", 0.182, 0.4821, 0.6919], ["N", 0.7756, 0.6349, 0.5834], ["Ti", 0.3131, 0.5036, 0.5998], ["O", 0.9827, 0.2764, 0.3573], ["N", 0.5435, 0.6692, 0.9686], ["B", 0.49, 0.747, 0.3883], ["O", 0.7832, 0.7596, 0.893], ["O", 0.833, 0.1712, 0.1991], ["Ti", 0.4856, 0.0493, 0.5477], ["O", 0.7392, 0.6145, 0.3328], ["O", 0.7954, 0.0476, 0.9866], ["O", 0.9009, 0.512, 0.4337], ["Ti", 0.918, 0.1515, 0.9337], ["O", 0.0497, 0.7317, 0.0263], ["O", 0.3635, 0.7667, 0.117], ["Ti", 0.811, 0.652, 0.7484], ["O", 0.0575, 0.2299, 0.617]]}, "structure_after_r2scan": {"lattice_angstrom": [[11.084, 0.134, -0.043], [0.134, 11.283, -0.295], [-0.043, -0.295, 11.626]], "sites_fractional": [["B", 0.4034, 0.2452, 0.5426], ["O", 0.2351, 0.0076, 0.2009], ["O", 0.3569, 0.3576, 0.538], ["Ti", 0.9471, 0.8051, 0.9245], ["Ti", 0.0345, 0.5364, 0.7548], ["O", 0.4624, 0.9422, 0.1949], ["N", 0.6109, 0.1496, 0.1117], ["Ti", 0.6163, 0.0459, 0.9699], ["Ti", 0.2198, 0.6758, 0.0549], ["O", 0.1332, 0.2324, 0.2296], ["O", 0.0983, 0.0702, 0.4092], ["O", 0.7182, 0.9683, 0.247], ["N", 0.7698, 0.3737, 0.2609], ["Ti", 0.801, 0.4726, 0.5477], ["N", 0.5542, 0.7389, 0.2839], ["Ti", 0.876, 0.6996, 0.4446], ["O", 0.554, 0.9844, 0.4074], ["Ti", 0.7835, 0.2454, 0.3617], ["O", 0.8165, 0.3095, 0.5092], ["O", 0.9929, 0.6996, 0.7835], ["N", 0.2631, 0.6248, 0.4918], ["O", 0.4713, 0.1073, 0.9071], ["N", 0.0262, 0.0632, 0.0588], ["Ti", 0.5881, 0.6236, 0.5919], ["Ti", 0.3154, 0.8696, 0.2279], ["O", 0.7672, 0.5032, 0.8986], ["Ti", 0.4281, 0.6375, 0.8383], ["O", 0.7998, 0.8474, 0.4306], ["N", 0.5965, 0.8965, 0.0158], ["O", 0.4096, 0.2997, 0.9813], ["N", 0.0381, 0.9949, 0.5926], ["Ti", 0.0518, 0.1117, 0.7217], ["Ti", 0.8468, 0.0072, 0.1451], ["Ti", 0.7683, 0.9951, 0.7114], ["Ti", 0.0417, 0.8358, 0.6711], ["B", 0.387, 0.1761, 0.9616], ["B", 0.0574, 0.3136, 0.2802], ["O", 0.8822, 0.8467, 0.0743], ["O", 0.0307, 0.466, 0.8906], ["O", 0.4525, 0.8002, 0.8088], ["O", 0.8455, 0.8562, 0.6869], ["B", 0.1047, 0.9751, 0.4841], ["O", 0.6257, 0.4159, 0.0694], ["O", 0.288, 0.6379, 0.9077], ["Ti", 0.5764, 0.0592, 0.2404], ["B", 0.6627, 0.6783, 0.2581], ["O", 0.8514, 0.0947, 0.435], ["O", 0.8515, 0.5311, 0.1011], ["O", 0.675, 0.0263, 0.5847], ["B", 0.128, 0.4824, 0.1795], ["Ti", 0.6174, 0.8001, 0.8742], ["O", 0.9913, 0.7315, 0.5544], ["Ti", 0.1679, 0.0411, 0.9402], ["O", 0.3706, 0.1489, 0.4692], ["N", 0.0402, 0.4306, 0.2376], ["Ti", 0.9876, 0.1722, 0.4894], ["O", 0.4818, 0.4653, 0.8664], ["O", 0.49, 0.2057, 0.6202], ["O", 0.6836, 0.6843, 0.1391], ["O", 0.2096, 0.0495, 0.7715], ["Ti", 0.7237, 0.9847, 0.4281], ["Ti", 0.0023, 0.7902, 0.1816], ["O", 0.9518, 0.6919, 0.2842], ["O", 0.6384, 0.1766, 0.351], ["N", 0.8464, 0.2857, 0.0029], ["O", 0.6542, 0.9641, 0.8153], ["O", 0.6426, 0.6726, 0.7414], ["Ti", 0.0924, 0.0758, 0.2149], ["Ti", 0.3113, 0.9074, 0.7631], ["N", 0.2104, 0.807, 0.6806], ["O", 0.0639, 0.1784, 0.8756], ["O", 0.0168, 0.9202, 0.8453], ["O", 0.2564, 0.9067, 0.9221], ["O", 0.3979, 0.9452, 0.6238], ["Ti", 0.5357, 0.7822, 0.1133], ["O", 0.977, 0.9481, 0.2451], ["Ti", 0.7228, 0.2851, 0.1203], ["B", 0.4525, 0.3831, 0.9266], ["O", 0.4993, 0.7243, 0.4933], ["Ti", 0.6756, 0.5557, 0.021], ["N", 0.2085, 0.5361, 0.1204], ["Ti", 0.2882, 0.7766, 0.5211], ["O", 0.8774, 0.1053, 0.7721], ["O", 0.6293, 0.4741, 0.5549], ["N", 0.883, 0.5174, 0.6851], ["O", 0.1698, 0.7832, 0.1948], ["Ti", 0.8681, 0.5035, 0.267], ["O", 0.3715, 0.8189, 0.3713], ["O", 0.2803, 0.1435, 1.0], ["Ti", 0.8956, 0.4404, 0.972], ["O", 0.166, 0.8749, 0.4534], ["O", 0.4243, 0.5869, 0.6775], ["O", 0.1695, 0.4939, 0.6782], ["N", 0.7546, 0.6599, 0.5574], ["Ti", 0.3021, 0.5076, 0.5894], ["O", 0.99, 0.2789, 0.3724], ["N", 0.5535, 0.6714, 0.9646], ["B", 0.4839, 0.7602, 0.3823], ["O", 0.7905, 0.7591, 0.879], ["O", 0.8436, 0.1605, 0.2105], ["Ti", 0.4824, 0.0539, 0.5461], ["O", 0.7416, 0.6189, 0.3225], ["O", 0.7939, 0.0442, 0.9904], ["O", 0.904, 0.5229, 0.4301], ["Ti", 0.9217, 0.1434, 0.9468], ["O", 0.0556, 0.7195, 0.0189], ["O", 0.3678, 0.755, 0.111], ["Ti", 0.8152, 0.6818, 0.7111], ["O", 0.0457, 0.2326, 0.6282]]}, "run_times": ["r²SCAN and HSE06 on the channel's crystal in our DFT code (4 atoms): 11 s on 16 vCPUs (Intel Xeon).", "melt, quench and vibrations of the glass with PET-MAD, 6 runs (109 atoms): 2,207 to 2,312 s each on 4 vCPUs (AMD EPYC).", "r²SCAN relaxation of the glass in our DFT code, 6 runs (109 atoms): 179 to 1,024 s each on 16 vCPUs (AMD EPYC, Intel Xeon).", "levels of the glass in our DFT code, once with HSE06 and twice with dielectric-dependent PBE0, 6 runs (109 atoms): 311 to 602 s each on 16 vCPUs (AMD EPYC, Intel Xeon).", "melt and quench of the insulator on the channel with PET-MAD, 10 runs (299 atoms): 1,542 to 3,973 s each on 16 vCPUs (AMD EPYC).", "r²SCAN relaxation of the stack in our DFT code, 10 runs (389 atoms): 421 to 903 s each on 16 vCPUs (AMD EPYC, Intel Xeon)."]}